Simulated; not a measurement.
{"formula": "Sr5YZn6", "space_group": "Cmmm", "property": "orbital make-up of the electronic states", "method": {"name": "r²SCAN, with Löwdin's projections of the states", "program": "our DFT code", "known_error": "In our tests on 61 crystals, our DFT code and VASP agreed within 0.05 eV on a centre and 1 point on a share nine times in ten, but another choice of orbitals often changes a share by 10 to 60% of itself, and typically moves a centre by 0.1 eV, or by 0.3 for an early metal's d and 0.7 for a metal's p."}, "notes": ["Our DFT code projects the states on free atoms' orbitals, made orthogonal by Löwdin's method, and our own script averages over energy, so counts and shares are approximate.", "A shell's centre is the mean energy of the middle 80% of its filled states, over all its element's atoms, and its marks are the means around their 10% and 90% points. Its count includes its share of the bonds, so a formally empty shell has one too.", "In our tests against measurement (in arXiv:1505.05245 and arXiv:2007.11150), r²SCAN put the d states of Zn and Cd 1.6 to 3.2 eV too high.", "Energies are from the Fermi level, and states are counted down to −17 eV. A shell may have gaps between its marks, so its centre is a mean and needn't be a level. Weight in a distant band can pull a mark far out, and the centre too.", "Densities of states are of both spins, and are converged to about 5%, except beside narrow peaks and in dips. Those at the Fermi level are averaged over about 0.1 eV, so beside a steep edge they take in its tail.", "The empty d shell of Sr is projected on for the shares, and not for the counts.", "The d shells of Sr and Y are wide enough to take in part of the neighbours' states, so their weight in the filled states and at the Fermi level can be too high."], "caution": "Some of these results are doubtful; see the notes after them.", "values": {"filled_shells": {"Y 4d": {"electrons_per_atom": 2.8, "centre_eV": -1.45, "lower_mark_eV": -4.0, "upper_mark_eV": -0.2}, "Zn 3d": {"electrons_per_atom": 10.0, "centre_eV": -7.19, "lower_mark_eV": -7.3, "upper_mark_eV": -7.1}}, "states_at_the_fermi_level_per_eV_per_atom": 0.65, "mean_states_per_eV_per_atom_in_ranges_from_the_fermi_level": {"−1.5 to 0 eV": 0.63, "−0.3 to 0 eV": 0.7, "0 to 0.3 eV": 0.64, "0 to 1.5 eV": 0.59}, "shares_at_the_fermi_level_percent": {"Sr 4d": 46, "Y 4d": 13, "the rest": 40}, "states_at_the_fermi_level_per_eV_per_atom_of_its_element": {"Sr 4d": 0.72, "Y 4d": 1.04, "Zn 3d": 0.005}}, "structure": {"cell": {"a": 5.395, "b": 16.314, "c": 7.601}, "sites": [["Sr", "2a", 0, 0, 0], ["Sr", "4i", 0, 0.3322, 0], ["Sr", "4j", 0, 0.3309, 0.5], ["Y", "2d", 0, 0, 0.5], ["Zn", "4l", 0, 0.5, 0.285], ["Zn", "8n", 0, 0.1563, 0.266]], "relaxed_in": "r²SCAN", "starting_structure": "a guess, made by putting other elements into a known structure and scaling its cell"}, "ground_state": {"method": "r²SCAN", "program": "our DFT code", "energy_above_hull_meV_per_atom": 73, "magnetic_order": "none"}, "notes_on_the_results": {"notes": ["Within 1.5 eV of the Fermi level the density of states, per eV and atom and averaged over about 0.1 eV, is highest (0.84) at −0.80 eV. Within 1.5 eV of the Fermi level it is lowest (0.23) at the lower end of that range.", "The rest of the states lies in shells that aren't named, such as most elements' outer s, or in no orbital, as between the atoms. At the Fermi level it is so large that the named shells are a poor description. Most metals' empty p shells aren't projected on, so their neighbours' counts and shares take in part of that weight."]}, "run_times": {"this_property": ["Our DFT code, r²SCAN single point with density of states, 2 runs (12 atoms, 245 k-points, 1,521-point k-mesh for the density of states): 50 to 55 s each on 16 vCPUs (AMD EPYC).", "Of these, the runs added for the analysis of the shells (methods run: r²SCAN) used 15 vCPU-minutes.", "Of these, the runs added for the analysis of the Fermi level (methods run: r²SCAN) used 13 vCPU-minutes.", "A calculation may also rest on runs that weren't added for it."]}}